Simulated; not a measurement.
{"material": "Tl(0001) on KBr(001) (rock salt structure)", "family": "metal films on oxides and halides", "design": {"metal": "Tl(0001)", "substrate": "KBr(001)"}, "interface": "Tl(0001) on KBr(001) (rock salt structure)", "metal_structure": "hcp", "model": "A clean film on a clean face, at 0 K. It is strained to a common cell with at least six of its atoms to a layer, and never to a smaller one or a multiple of that, even where the two lattices match, so it usually meets the face at many different sites. The work of adhesion is the work to part them, or twice the metal's surface energy if that is less. The contact angle follows from it by the Young–Dupré equation.", "method": "r²SCAN+rVV10 with PAW, in the DFT code. The learned potential PET-MAD searched for the face's reconstruction and the film's placing, and DFT relaxed the lowest that it found, with the ceramic's lower half held and the film's outer layers rigid. There is no dipole correction. Each material's crystal, the ceramic's surface energy and the metal's were calculated once beforehand, and aren't among this design's timed runs. The crystals are from the DFT code, and a surface energy whose method isn't given above is from the DFT code.", "check_against_measurements": {"summary": "The work of adhesion was compared with published wetting, mostly read at second hand (Harding 1970, Ogino 1973, Li 1992, Gladkikh 2015, and others). Nearly all is of liquid drops, whose works were divided by 0.78, the median ratio of the liquids' measured tensions to the calculated surface energies. On 46 pairs, changes were 0.73 J/m² off, against 0.84 for predicting none, but changes of substrate alone were no better than predicting none, and Fe, Co and Ni on silica came out about 1 J/m² too low. So the least change is supported only for a change of metal. A single contact angle, fitted to all pairs, does better, at 0.60. Pairs that reacted in the laboratory were left out, though some are allowed here, such as Ti on MgO. The angle was not scored, and the height and the barrier are unchecked. Three pairs that were found later, on Y₂O₃ and BaTiO₃, were missed by 0.4 to 0.6 J/m², and leave those figures nearly as they are. Only 16 of the listed crystals were compared, so the rest are unchecked, as are films of Sb, Bi and compounds.", "properties": {"work of adhesion": {"bar": "missed, with an error in a change of 0.73 J/m² where at most 0.45 was allowed, and 73% of signs right where 80% were needed", "least_change_taken_as_resolved": "0.8 J/m²"}}, "failed": {"a work of adhesion's change between two substrates": "an error in a change of 0.68 J/m², against a bar of 0.45 and 0.60 for predicting no change"}}, "work_of_adhesion_J_per_m2": 0.26, "work_to_part_J_per_m2": 0.26, "work_to_part_before_sides_relax_J_per_m2": 0.27, "work_to_part_by_PET_MAD_J_per_m2": 0.13, "given_back_as_sides_relax_J_per_m2": {"film": 0.0, "ceramic": 0.0}, "contact_angle_degrees": 116, "metal_surface_energy_J_per_m2": 0.47, "ceramic_surface_energy_mean_of_both_faces_J_per_m2": 0.19, "first_layer_above_highest_ceramic_atom_angstrom": 3.42, "first_layer_to_nearest_ceramic_atom": {"Tl–Br": {"least_angstrom": 3.41, "mean_angstrom": 3.89, "film_atoms": 12, "film_atoms_near_the_least": 5, "near_means_within_angstrom": 0.35}, "Tl–K": {"least_angstrom": 3.65, "mean_angstrom": 3.94, "film_atoms": 12, "film_atoms_near_the_least": 7, "near_means_within_angstrom": 0.35}}, "in_the_top_angstrom_of_a_cell_of_the_bare_face": "1 Br and 1 K", "area_angstrom2": 128.2, "film_principal_strains": [0.0416, -0.0273], "angle_as_laid_between_film_shortest_in_plane_bond_and_face_shortest_repeat_degrees": 0.0, "k_mesh": [3, 2, 1], "electron_barrier_with_HSE06_edges_eV": 2.1, "ceramic_HSE06_gap_on_its_mesh_eV": 5.69, "barrier_range_over_the_middle_atoms_eV": 0.04, "barrier_definition": "The bulk's HSE06 conduction edge, lined up on the electrostatic potential at the slab's middle atoms, less the slab's r²SCAN+rVV10 Fermi level. The range is the span of those atoms' line-ups. That span is between single sites of a thin, relaxed slab, and isn't the mean's error. In 173 test designs the innermost atoms alone moved the mean by at most about 0.25 eV.", "crystals": ["KBr is indexed in Fm-3m, with a = 6.537 Å, as DFT relaxed it. It started from the Crystallography Open Database's entry 9008650, which PET-MAD relaxed first."], "structure_relaxed_by_PET_MAD": {"cell_angstrom": [[4.622, 9.244, 0.0], [-9.244, 9.244, 0.0], [0.0, 0.0, 29.485]], "elements": ["Br", "Br", "Br", "Br", "Br", "Br", "K", "K", "K", "K", "K", "K", "Br", "Br", "Br", "Br", "Br", "Br", "K", "K", "K", "K", "K", "K", "Br", "Br", "Br", "Br", "Br", "Br", "K", "K", "K", "K", "K", "K", "Tl", "Tl", "Tl", "Tl", "Tl", "Tl", "Tl", "Tl", "Tl", "Tl", "Tl", "Tl", "Tl", "Tl", "Tl", "Tl", "Tl", "Tl", "Tl", "Tl", "Tl", "Tl", "Tl", "Tl", "Tl", "Tl", "Tl", "Tl", "Tl", "Tl", "Tl", "Tl", "Tl", "Tl", "Tl", "Tl", "Tl", "Tl", "Tl", "Tl", "Tl", "Tl", "Tl", "Tl", "Tl", "Tl", "Tl", "Tl"], "positions_angstrom": [[-2.311, 6.929, 5.5], [-2.311, 11.551, 5.5], [-2.311, 16.173, 5.5], [-6.933, 11.551, 5.5], [2.312, 6.929, 5.5], [2.312, 11.551, 5.5], [0.002, 13.861, 5.517], [-4.62, 9.239, 5.517], [-4.62, 13.861, 5.517], [-4.62, 18.483, 5.517], [0.002, 4.617, 5.517], [0.002, 9.239, 5.517], [-4.622, 4.622, 8.8], [-4.622, 9.244, 8.8], [-4.622, 13.866, 8.8], [0.0, 0.0, 8.8], [0.0, 4.622, 8.8], [0.0, 9.244, 8.8], [-2.311, 6.933, 8.8], [-2.311, 11.555, 8.8], [-6.933, 6.933, 8.8], [-6.933, 11.555, 8.8], [2.311, 6.933, 8.8], [-2.311, 2.311, 8.8], [-2.322, 6.924, 12.132], [-2.322, 11.548, 12.132], [-2.324, 16.166, 12.11], [-6.943, 11.544, 12.149], [2.303, 6.927, 12.139], [2.303, 11.55, 12.129], [-4.628, 4.607, 12.064], [-4.628, 9.239, 12.046], [-4.644, 13.85, 12.055], [-9.256, 9.239, 12.049], [-0.001, 4.612, 12.059], [-0.008, 9.236, 12.051], [-0.617, 19.732, 15.719], [1.372, 16.637, 15.606], [3.226, 13.55, 15.713], [-4.067, 19.712, 15.719], [-2.119, 16.622, 15.548], [-0.22, 13.576, 15.819], [1.716, 10.492, 15.632], [-5.605, 16.609, 15.642], [0.966, 22.798, 15.753], [2.848, 19.77, 15.62], [4.816, 16.623, 15.691], [-2.515, 22.76, 15.649], [-0.99, 21.628, 18.498], [0.943, 18.539, 18.493], [2.844, 15.458, 18.487], [-4.454, 21.616, 18.496], [-2.534, 18.533, 18.486], [-0.612, 15.488, 18.502], [1.333, 12.35, 18.505], [-6.012, 18.523, 18.487], [-4.064, 15.47, 18.496], [-2.138, 12.363, 18.508], [4.395, 18.527, 18.491], [-2.917, 24.686, 18.48], [-0.66, 19.659, 21.227], [1.266, 16.577, 21.227], [3.192, 13.496, 21.227], [-4.126, 19.659, 21.227], [-2.201, 16.577, 21.227], [-0.275, 13.496, 21.227], [1.651, 10.414, 21.227], [-5.667, 16.577, 21.227], [0.881, 22.74, 21.227], [2.807, 19.659, 21.227], [4.732, 16.577, 21.227], [-2.586, 22.74, 21.227], [-0.788, 21.713, 23.985], [1.138, 18.632, 23.985], [3.063, 15.55, 23.985], [-4.255, 21.713, 23.985], [-2.329, 18.632, 23.985], [-0.403, 15.55, 23.985], [1.523, 12.469, 23.985], [-5.796, 18.632, 23.985], [-3.87, 15.55, 23.985], [-1.944, 12.469, 23.985], [4.604, 18.632, 23.985], [-2.714, 24.794, 23.985]]}, "structure_relaxed_by_DFT": {"cell_angstrom": [[4.622, 9.244, 0.0], [-9.244, 9.244, 0.0], [0.0, 0.0, 29.485]], "elements": ["Br", "Br", "Br", "Br", "Br", "Br", "K", "K", "K", "K", "K", "K", "Br", "Br", "Br", "Br", "Br", "Br", "K", "K", "K", "K", "K", "K", "Br", "Br", "Br", "Br", "Br", "Br", "K", "K", "K", "K", "K", "K", "Tl", "Tl", "Tl", "Tl", "Tl", "Tl", "Tl", "Tl", "Tl", "Tl", "Tl", "Tl", "Tl", "Tl", "Tl", "Tl", "Tl", "Tl", "Tl", "Tl", "Tl", "Tl", "Tl", "Tl", "Tl", "Tl", "Tl", "Tl", "Tl", "Tl", "Tl", "Tl", "Tl", "Tl", "Tl", "Tl", "Tl", "Tl", "Tl", "Tl", "Tl", "Tl", "Tl", "Tl", "Tl", "Tl", "Tl", "Tl"], "positions_angstrom": [[-2.311, 6.929, 5.5], [-2.311, 11.551, 5.5], [-2.311, 16.173, 5.5], [-6.933, 11.551, 5.5], [2.312, 6.929, 5.5], [2.312, 11.551, 5.5], [0.002, 13.861, 5.517], [-4.62, 9.239, 5.517], [-4.62, 13.861, 5.517], [-4.62, 18.483, 5.517], [0.002, 4.617, 5.517], [0.002, 9.239, 5.517], [-4.622, 4.622, 8.8], [-4.622, 9.244, 8.8], [-4.622, 13.866, 8.8], [0.0, 0.0, 8.8], [0.0, 4.622, 8.8], [0.0, 9.244, 8.8], [-2.311, 6.933, 8.8], [-2.311, 11.555, 8.8], [-6.933, 6.933, 8.8], [-6.933, 11.555, 8.8], [2.311, 6.933, 8.8], [-2.311, 2.311, 8.8], [-2.303, 6.929, 12.074], [-2.314, 11.558, 12.082], [-2.312, 16.167, 12.046], [-6.931, 11.543, 12.099], [2.306, 6.936, 12.08], [2.317, 11.552, 12.084], [-4.612, 4.617, 12.045], [-4.615, 9.239, 12.058], [-4.639, 13.861, 12.055], [-9.245, 9.24, 12.054], [0.011, 4.616, 12.065], [-0.002, 9.249, 12.062], [-0.715, 19.728, 15.556], [1.264, 16.562, 15.454], [3.127, 13.49, 15.543], [-4.141, 19.723, 15.581], [-2.213, 16.592, 15.428], [-0.314, 13.483, 15.656], [1.643, 10.433, 15.485], [-5.698, 16.59, 15.463], [0.898, 22.748, 15.617], [2.755, 19.685, 15.464], [4.713, 16.562, 15.505], [-2.587, 22.753, 15.496], [-0.904, 21.666, 18.247], [1.023, 18.552, 18.208], [2.958, 15.488, 18.215], [-4.358, 21.682, 18.236], [-2.434, 18.562, 18.224], [-0.512, 15.492, 18.23], [1.424, 12.386, 18.247], [-5.891, 18.566, 18.221], [-3.978, 15.501, 18.222], [-2.055, 12.373, 18.259], [4.499, 18.559, 18.21], [-2.814, 24.741, 18.206], [-0.664, 19.672, 20.833], [1.261, 16.591, 20.833], [3.187, 13.509, 20.833], [-4.131, 19.672, 20.833], [-2.205, 16.591, 20.833], [-0.279, 13.509, 20.833], [1.646, 10.428, 20.833], [-5.672, 16.591, 20.833], [0.876, 22.753, 20.833], [2.802, 19.672, 20.833], [4.728, 16.591, 20.833], [-2.59, 22.753, 20.833], [-0.793, 21.726, 23.591], [1.133, 18.645, 23.591], [3.059, 15.564, 23.591], [-4.26, 21.726, 23.591], [-2.334, 18.645, 23.591], [-0.408, 15.564, 23.591], [1.518, 12.482, 23.591], [-5.8, 18.645, 23.591], [-3.874, 15.564, 23.591], [-1.948, 12.482, 23.591], [4.6, 18.645, 23.591], [-2.719, 24.808, 23.591]]}, "run_times": ["search of a film's placings with PET-MAD (84 atoms): 36 s on 16 vCPUs (AMD EPYC).", "r²SCAN+rVV10 relaxation of a slab, 5 runs (36 to 84 atoms): 23 to 94 s each on 16 vCPUs (AMD EPYC).", "r²SCAN+rVV10 relaxation of a joined cell (84 atoms): 285 s on 16 vCPUs (Intel Xeon).", "r²SCAN+rVV10 relaxation of a bare slab, 2 runs (36 atoms): 75 to 76 s each on 16 vCPUs (Intel Xeon).", "r²SCAN+rVV10 relaxation of a bare film in the DFT code, 2 runs (48 atoms): 100 to 147 s each on 16 vCPUs (Intel Xeon).", "r²SCAN+rVV10 single point of a crystal (2 atoms): 4 s on 16 vCPUs (AMD EPYC).", "HSE06 single point of a crystal (2 atoms): 8 s on 16 vCPUs (AMD EPYC).", "r²SCAN+rVV10 single point of a joined cell (84 atoms): 52 s on 16 vCPUs (Intel Xeon)."]}